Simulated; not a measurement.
{"formula": "LaCuFeO4(O2)", "space_group": "P1", "property": "electronic permittivity and Born charges", "method": {"name": "HSE06 perturbation theory, with the ions held, on the structure from r²SCAN+U (U = 2.5 eV on Fe), in its magnetic order", "program": "dft", "known_error": "In our tests of HSE06 on 15 magnetic insulators, beside four in which it gave no value or didn't finish, the electronic permittivity was typically 6% from the measured one, and no crystal's mean error was much over 10%, except in two compounds of Eu, whose values were 20 and 51% too high."}, "notes": ["The indices and the reflectance, at normal incidence, hold well below the gap and above the vibrations, and the polarisability is by Clausius and Mossotti's relation. A single permittivity is a mean over directions, and the single index and the reflectance follow from the mean electronic permittivity. The principal indices are listed lowest first, and the birefringence is their spread.", "Tensors have x along a and y in the plane of a and b, and a Born tensor is that of the atom at its site's listed position, with a row for each direction of the field. An element's sites are numbered in the structure's order.", "The structure's stability wasn't tested in HSE06.", "The remaining notes are on the crystal's structure and ground state.", "r²SCAN binds monovalent Cu in oxides too weakly against divalent Cu and the metal, by about 0.1 eV for each Cu atom in our test against measurement. So it makes Cu₂O unstable against CuO and Cu, though the real one is stable.", "In our tests on oxides, the gap in r²SCAN with a U missed measured ones by 0.5 eV on average, and was about as often too wide as too narrow.", "r²SCAN+U can choose the wrong magnetic order, or give one to a crystal that really has none."], "caution": "Some of these results are doubtful; see the notes after them.", "structure": {"cell": {"a": 4.101, "b": 5.106, "c": 6.505, "alpha": 77.55, "beta": 76.06, "gamma": 72.42}, "sites": [["La", "1a", 0, 0, 0], ["Cu", "1a", 0.253, 0.1519, 0.4839], ["Fe", "1a", 0.7634, 0.7306, 0.6416], ["O", "1a", 0.2009, 0.428, 0.1009], ["O", "1a", 0.2183, 0.817, 0.6407], ["O", "1a", 0.2542, 0.4716, 0.2793], ["O", "1a", 0.5972, 0.8385, 0.9168], ["O", "1a", 0.6989, 0.9769, 0.3704], ["O", "1a", 0.9053, 0.3426, 0.6747]], "relaxed_in": "r²SCAN+U (U = 2.5 eV on Fe)", "starting_structure": "a calculated one from the Alexandria database"}, "values": {"electronic_permittivity": 4.67, "refractive_index": 2.16, "principal_refractive_indices": [1.981, 2.219, 2.272], "birefringence": 0.291, "reflectance_below_the_gap": 0.135, "electronic_polarisability_Å3_per_formula_unit": 16.4, "electronic_permittivity_tensor": [[4.31, -0.47, -0.29], [-0.47, 4.9, -0.15], [-0.29, -0.15, 4.8]], "born_charges_e": [{"site": "La", "mean": 4.35, "tensor": [[4.52, 0.03, -0.71], [-0.11, 3.22, -0.14], [0.05, 0.2, 5.32]]}, {"site": "Cu", "mean": 1.67, "tensor": [[1.54, -0.38, -0.32], [-0.75, 1.99, 0.34], [-0.42, -0.18, 1.48]]}, {"site": "Fe", "mean": 3.36, "tensor": [[3.49, -0.47, 0.65], [-0.06, 3.84, -0.43], [0.04, 0.18, 2.75]]}, {"site": "O1", "mean": -0.89, "tensor": [[-0.49, -0.05, -0.05], [0.29, -0.65, 0.82], [-0.64, -0.34, -1.53]]}, {"site": "O2", "mean": -1.77, "tensor": [[-2.39, -0.13, -0.21], [-0.38, -1.37, 0.52], [0.06, 0.34, -1.55]]}, {"site": "O3", "mean": -0.18, "tensor": [[-0.1, -0.16, 0.04], [-0.32, -0.81, -0.21], [0.42, 0.87, 0.37]]}, {"site": "O4", "mean": -2.61, "tensor": [[-3.45, 0.1, 0.11], [-0.04, -1.65, -0.41], [0, -0.89, -2.73]]}, {"site": "O5", "mean": -1.93, "tensor": [[-2.01, 0.62, 0.35], [0.96, -1.37, -0.46], [0.36, -0.08, -2.4]]}, {"site": "O6", "mean": -2.0, "tensor": [[-1.1, 0.43, 0.15], [0.41, -3.21, -0.03], [0.12, -0.11, -1.7]]}]}, "ground_state": {"method": "r²SCAN+U", "program": "dft", "energy_above_hull_meV_per_atom": 159, "magnetic_order": "antiferromagnetic"}, "notes_on_the_results": {"notes": ["Where the gap without exact exchange is narrow or closed, as it is here, HSE06's electronic permittivity can be far off."]}, "run_times": {"this_property": ["HSE06 single point (18 atoms, 36 k-points, spin-polarised): 48 s on 16 vCPUs (AMD EPYC).", "HSE06 DFPT permittivity and Born charges with their ground state (18 atoms, 36 k-points, further k-points of its own for the field's response, spin-polarised): 5.4 min on 32 vCPUs (AMD EPYC).", "Together these used 3.1 vCPU-hours."]}}